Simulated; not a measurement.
{"formula": "IrPdIn2", "space_group": "P4/mmm", "property": "Mössbauer parameters", "of": {"nucleus": "193Ir"}, "method": {"name": "r²SCAN", "program": "dft", "known_error": "These runs use's own PAW data, which differ from the ground state's."}, "notes": ["Spin–orbit coupling is left out, which can move the gradients at and beside Ir and In. In our tests it moved some heavy elements' by next to nothing, and Bi's in Bi₂Se₃ by over half."], "structure": {"cell": {"a": 3.072, "c": 7.245}, "sites": [["Ir", "1a", 0, 0, 0], ["Pd", "1b", 0, 0, 0.5], ["In", "2h", 0.5, 0.5, 0.2448]], "relaxed_in": "r²SCAN", "starting_structure": "a calculated one from the Alexandria database"}, "values": {"sites": {"Ir": {"isomer_shift_mm_per_s": -1.24, "quadrupole_splitting_mm_per_s": 1.04, "Vzz_1e21_V_per_m2": 6.77, "asymmetry": 0, "Vzz_axis": "along c"}}}, "ground_state": {"method": "r²SCAN", "program": "dft", "energy_above_hull_meV_per_atom": 35, "magnetic_order": "none"}, "notes_on_the_results": {"notes": ["The parameters are for atoms at rest. Velocities are for the γ ray of 73 keV. The splitting has the sign of eQVzz, for the ground level's tabulated quadrupole moment Q of +751 mb (Stone, IAEA, INDC(NDS)-0833, 2021).", "By Löwdin's projections in the DFT code, Ir's d orbitals hold 8.22 electrons, and dxy + dx²−y² − (dxz + dyz)/2 − dz² is −0.13, with z along the axis of Vzz. These counts move charge from anions to cations, so they compare only between sites with like neighbours, and to about 0.03 electron. A positive imbalance makes Vzz more positive, but uneven p orbitals, which aren't counted, often outweigh it.", "The isomer shift is against Ir metal, from the density at the nucleus by a straight line that is fitted to the measured shifts of 7 sites. So few sites make the known error itself unsure, and five of them are complex ions, which we calculated in salts of our own choice."]}, "run_times": {"this_property": ["r²SCAN single point with electric field gradients (4 atoms, 14,256 k-points): 76 s on 4 vCPUs (Intel Xeon).", "r²SCAN single point with electric field gradients on a coarser k-mesh as a check (4 atoms, 5,776 k-points): 14 s on 4 vCPUs (Intel Xeon).", "r²SCAN single point (4 atoms, 3,072 k-points): 19 s on 4 vCPUs (AMD EPYC).", "Together these used 7.3 vCPU-minutes."]}}